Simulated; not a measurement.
{"series": "Ions by the loss of CO from Co(SiH3)(CO)ₙ, in the gas", "what_changes": "the number of CO ligands, n", "about": "These values are gathered from the members' own records, and the series may have further members that aren't given here. A pair of members is compared in the methods that have both. The methods disagree on it if two put it in opposite orders, each by more than any stated margin, and it's otherwise too close to tell if one is within that margin. Signs are counted likewise. A percentage is null where the mean size is within the margin. Agreement between methods doesn't show that they're right.", "quantities": [{"quantity": "the threshold at 0 K of dissociative ionisation, in eV", "methods_and_checks": ["A threshold is the least energy that an electron has to bring for the parts at rest, with no barrier or resonance calculated, and a negative one means that the step gives out energy. Single points in PySCF, in a triple-zeta basis with diffuse functions (quadruple zeta for CCSD(T)), on ωB97X-D3(BJ) structures, with a shared spin–orbit shift and, unless the value is vertical, zero-point energy. A member may never have been made. Each ion has the lowest form that any start reached. Other isomers weren't searched for, and may lie lower. The check that follows covers only the members that are marked as within it. On 16 measured thresholds of dissociative ionisation (of halomethanes, three hydrides and three carbonyls), ωB97M-V is off by a mean of 0.25 eV (2.1%), which passes the limit of 3% that was set beforehand, as do its trends."], "members": [{"member": "e⁻ + Co(SiH3)(CO) → Co(SiH3)⁺ + CO + 2 e⁻", "note": "CCSD(T) is unsure, since its triples move it by 0.63 eV for this value.", "ωB97M-V": 8.84, "PBE0-D3(BJ)": 8.99, "r²SCAN-D4": 9.46, "B2GP-PLYP-D3(BJ)": 9.28, "CCSD(T)": 9.03}, {"member": "e⁻ + Co(SiH3)(CO)2 → Co(SiH3)(CO)⁺ (rearranged) + CO + 2 e⁻", "note": "Co(SiH3)(CO)⁺ has 1 new Co–H contact at a bonding distance (1.70 Å). So this value isn't comparable with an intact ion's. The methods disagree on the spin of Co(SiH3)(CO)2: the singlet is lower in r²SCAN-D4 and B2GP-PLYP-D3(BJ), by up to 0.77 eV. The relaxed Co(SiH3)(CO)2 is taken as the triplet in every method. In ωB97M-V, Co(SiH3)(CO)⁺ is a mixture of spins (⟨S²⟩ is 1.02, against 0.75 for a pure doublet), and no energy is corrected for that.", "ωB97M-V": 8.29, "PBE0-D3(BJ)": 8.6, "r²SCAN-D4": 8.8, "B2GP-PLYP-D3(BJ)": 8.65, "CCSD(T)": 8.4}, {"member": "e⁻ + Co(SiH3)(CO)3 → Co(SiH3)(CO)2⁺ (rearranged) + CO + 2 e⁻", "note": "Co(SiH3)(CO)3 has 1 further Co–H contact at a bonding distance (1.79 Å). Co(SiH3)(CO)2⁺ has 1 new Co–H contact at a bonding distance (1.65 Å). So this value isn't comparable with an intact ion's. ωB97M-V is 0.99 eV from CCSD(T) for this value, so the main value is unsure. CCSD(T) is unsure, since its triples move it by 1.23 eV for this value. Its own record has more doubts.", "ωB97M-V": 8.15, "PBE0-D3(BJ)": 8.63, "r²SCAN-D4": 9.38, "B2GP-PLYP-D3(BJ)": 10.55, "CCSD(T)": 9.14}, {"member": "e⁻ + Co(SiH3)(CO)4 → Co(SiH3)(CO)3⁺ (rearranged) + CO + 2 e⁻", "note": "Co(SiH3)(CO)3⁺ has 1 stretched or broken Co–H bond (3.02 Å). So this value isn't comparable with an intact ion's. ωB97M-V lies 0.43 eV outside the other functionals' range for this value, so the main value is unsure. In smaller compounds of transition metals where it did so, CCSD(T) usually lay towards the others. The double hybrid lies 1.51 eV outside the other functionals' range for this value. Either side may be wrong, as where one determinant describes a species badly. Its own record has more doubts.", "ωB97M-V": 8.52, "PBE0-D3(BJ)": 8.95, "r²SCAN-D4": 9.73, "B2GP-PLYP-D3(BJ)": 11.24}], "agreement": {"margin": 0.05, "all methods": {"on_each_member's_sign": {"agree": 4, "disagree": 0}, "on_each_pair's_order": {"agree": 3, "disagree": 3}}, "PBE0-D3(BJ) against ωB97M-V": {"on_each_member's_sign": {"agree": 4, "disagree": 0}, "on_each_pair's_order": {"agree": 4, "disagree": 0, "too_close_to_tell": 2}, "mean_difference": 0.343, "mean_absolute_difference_as_percent_of_the_mean_size": 4.1, "mean_absolute_difference_in_changes_between_members_as_percent_of_their_mean_size": 48.3}, "r²SCAN-D4 against ωB97M-V": {"on_each_member's_sign": {"agree": 4, "disagree": 0}, "on_each_pair's_order": {"agree": 4, "disagree": 2}, "mean_difference": 0.893, "mean_absolute_difference_as_percent_of_the_mean_size": 10.6, "mean_absolute_difference_in_changes_between_members_as_percent_of_their_mean_size": 119.6}, "B2GP-PLYP-D3(BJ) against ωB97M-V": {"on_each_member's_sign": {"agree": 4, "disagree": 0}, "on_each_pair's_order": {"agree": 3, "disagree": 3}, "mean_difference": 1.48, "mean_absolute_difference_as_percent_of_the_mean_size": 17.5, "mean_absolute_difference_in_changes_between_members_as_percent_of_their_mean_size": 393.0}, "CCSD(T) against ωB97M-V": {"on_each_member's_sign": {"agree": 3, "disagree": 0}, "on_each_pair's_order": {"agree": 1, "disagree": 2}, "mean_difference": 0.43, "mean_absolute_difference_as_percent_of_the_mean_size": 5.1, "mean_absolute_difference_in_changes_between_members_as_percent_of_their_mean_size": 127.5}}}, {"quantity": "the threshold at 0 K of dissociative attachment, with the electron on what remains, in eV", "methods_and_checks": ["A threshold is the least energy that an electron has to bring for the parts at rest, with no barrier or resonance calculated, and a negative one means that the step gives out energy. Single points in PySCF, in a triple-zeta basis with diffuse functions (quadruple zeta for CCSD(T)), on ωB97X-D3(BJ) structures, with a shared spin–orbit shift and, unless the value is vertical, zero-point energy. A member may never have been made. Each ion has the lowest form that any start reached. Other isomers weren't searched for, and may lie lower. Thresholds of attachment aren't checked against measurements."], "members": [{"member": "e⁻ + Co(SiH3)(CO) → Co(SiH3)⁻ + CO", "note": "The methods disagree on the spin of Co(SiH3)⁻: the doublet is lower in B2GP-PLYP-D3(BJ), by up to 0.55 eV. The relaxed Co(SiH3)⁻ is taken as the quartet in every method. In B2GP-PLYP-D3(BJ), Co(SiH3)⁻ slid away from the electronic state that it started in.", "ωB97M-V": 0.39, "PBE0-D3(BJ)": 0.56, "r²SCAN-D4": 0.76, "B2GP-PLYP-D3(BJ)": 1.33, "CCSD(T)": 0.6}, {"member": "e⁻ + Co(SiH3)(CO)2 → Co(SiH3)(CO)⁻ + CO", "note": "The methods disagree on the spin of Co(SiH3)(CO)2: the singlet is lower in r²SCAN-D4 and B2GP-PLYP-D3(BJ), by up to 0.77 eV. The relaxed Co(SiH3)(CO)2 is taken as the triplet in every method. In ωB97M-V, Co(SiH3)(CO)⁻ is a mixture of spins (⟨S²⟩ is 0.95, against 0.75 for a pure doublet), and no energy is corrected for that.", "ωB97M-V": -0.6, "PBE0-D3(BJ)": -0.45, "r²SCAN-D4": -0.48, "B2GP-PLYP-D3(BJ)": 0.06, "CCSD(T)": -0.79}, {"member": "e⁻ + Co(SiH3)(CO)3 → Co(SiH3)(CO)2⁻ + CO", "note": "Co(SiH3)(CO)3 has 1 further Co–H contact at a bonding distance (1.79 Å). ωB97M-V is 0.75 eV from CCSD(T) for this value, so the main value is unsure. CCSD(T) is unsure, since its triples move it by 0.72 eV for this value. Its own record has more doubts.", "ωB97M-V": -0.61, "PBE0-D3(BJ)": -0.44, "r²SCAN-D4": 0.0, "B2GP-PLYP-D3(BJ)": 2.11, "CCSD(T)": 0.14}, {"member": "e⁻ + Co(SiH3)(CO)4 → Co(SiH3)(CO)3⁻ (rearranged) + CO", "note": "Co(SiH3)(CO)3⁻ has 1 stretched or broken Co–H bond (3.23 Å). So this value isn't comparable with an intact ion's. The double hybrid lies 2.04 eV outside the other functionals' range for this value. Either side may be wrong, as where one determinant describes a species badly. In the reference determinant of B2GP-PLYP-D3(BJ), Co(SiH3)(CO)3⁻ is a mixture of spins (⟨S²⟩ is 1.33, against 0.75 for a pure doublet), which makes B2GP-PLYP-D3(BJ) less sure.", "ωB97M-V": -0.68, "PBE0-D3(BJ)": -0.64, "r²SCAN-D4": -0.61, "B2GP-PLYP-D3(BJ)": 1.43}], "agreement": {"margin": 0.05, "all methods": {"on_each_member's_sign": {"agree": 1, "disagree": 3}, "on_each_pair's_order": {"agree": 2, "disagree": 3, "too_close_to_tell": 1}}, "PBE0-D3(BJ) against ωB97M-V": {"on_each_member's_sign": {"agree": 4, "disagree": 0}, "on_each_pair's_order": {"agree": 5, "disagree": 0, "too_close_to_tell": 1}, "mean_difference": 0.133, "mean_absolute_difference_as_percent_of_the_mean_size": 23.2, "mean_absolute_difference_in_changes_between_members_as_percent_of_their_mean_size": 12.7}, "r²SCAN-D4 against ωB97M-V": {"on_each_member's_sign": {"agree": 3, "disagree": 0, "too_close_to_tell": 1}, "on_each_pair's_order": {"agree": 5, "disagree": 0, "too_close_to_tell": 1}, "mean_difference": 0.292, "mean_absolute_difference_as_percent_of_the_mean_size": 51.3, "mean_absolute_difference_in_changes_between_members_as_percent_of_their_mean_size": 58.1}, "B2GP-PLYP-D3(BJ) against ωB97M-V": {"on_each_member's_sign": {"agree": 1, "disagree": 3}, "on_each_pair's_order": {"agree": 2, "disagree": 3, "too_close_to_tell": 1}, "mean_difference": 1.61, "mean_absolute_difference_as_percent_of_the_mean_size": 282.0, "mean_absolute_difference_in_changes_between_members_as_percent_of_their_mean_size": 228.3}, "CCSD(T) against ωB97M-V": {"on_each_member's_sign": {"agree": 2, "disagree": 1}, "on_each_pair's_order": {"agree": 2, "disagree": 0, "too_close_to_tell": 1}, "mean_difference": 0.257, "mean_absolute_difference_as_percent_of_the_mean_size": 71.9, "mean_absolute_difference_in_changes_between_members_as_percent_of_their_mean_size": 94.0}}}]}